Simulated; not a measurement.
{"formula": "CaNbIr", "space_group": "P4/nmm", "property": "plasma frequency and Fermi velocity", "method": {"name": "r²SCAN", "program": "The DFT code and BoltzTraP2 26.3.1", "known_error": "In our tests on 28 metals, its plasma frequencies missed the measured ones by 13% in the median and were mostly too high, most of all in the magnets Fe and FeSn, at 1.7 and 2.6 times the measured."}, "notes": ["BoltzTraP2 interpolated the bands from 147 irreducible k-points. The sums over the Fermi surface are at 300 K, without spin–orbit coupling. The plasma frequency is Drude's, unscreened. All electrons are taken to have one mean free path λ, which isn't calculated. Correlations that make electrons heavier are left out."], "structure": {"origin_choice": 2, "cell": {"a": 4.516, "c": 6.888}, "sites": [["Ca", "2c", 0.25, 0.25, 0.3638], ["Nb", "2a", 0.75, 0.25, 0], ["Ir", "2c", 0.25, 0.25, 0.825]], "relaxed_in": "r²SCAN", "starting_structure": "a calculated one from the Alexandria database"}, "values": {"plasma_frequency_eV": 4.01, "rms_fermi_velocity_1e5_m_per_s": 4.62, "resistivity_times_mean_free_path_1e-16_ohm_m2": 14.6, "lowest_plasma_frequency_eV": 1.95, "highest_plasma_frequency_eV": 4.72, "resistivity_times_mean_free_path_along_best_axis_1e-16_ohm_m2": 10.5, "resistivity_times_mean_free_path_along_worst_axis_1e-16_ohm_m2": 63.2}, "ground_state": {"method": "r²SCAN", "program": "dft", "energy_above_hull_meV_per_atom": 16, "magnetic_order": "none"}, "notes_on_the_results": {"notes": ["The plasma frequency is 4.72 eV in the ab plane and 1.95 along c, with a root mean square of 4.01. On their own k-mesh, these sums have 0.68 states per eV and atom at the Fermi level.", "The resistivity times λ is 10.5 × 10⁻¹⁶ Ω m² in the ab plane and 63.2 along c, with a harmonic mean of 14.6."]}, "run_times": {"this_property": ["r²SCAN single point with band energies, 2 runs (6 atoms, 288 k-points): 13 s (bands at 63 k-points) and 14 s (bands at 147 k-points) on 4 vCPUs (AMD EPYC).", "r²SCAN single point with band energies (6 atoms, 288 k-points, bands at 320 k-points): 11 s on 16 vCPUs (AMD EPYC).", "BoltzTraP2, band interpolation and Boltzmann transport, 2 runs (6 atoms, 4 bands): 3 s (63 irreducible k-points) and 4 s (147 irreducible k-points) on 4 vCPUs.", "Together these used 5.2 vCPU-minutes."]}}